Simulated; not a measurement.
{"formula": "CuMn2Te4", "space_group": "Fd-3m", "property": "orbital make-up of the electronic states", "method": {"name": "r²SCAN+rVV10, with Löwdin's projections of the states", "program": "our DFT code", "known_error": "In our tests on 61 crystals, our DFT code and VASP agreed within 0.05 eV on a centre and 1 point on a share nine times in ten, but another choice of orbitals often changes a share by 10 to 60% of itself, and typically moves a centre by 0.1 eV, or by 0.3 for an early metal's d and 0.7 for a metal's p."}, "notes": ["Our DFT code projects the states on free atoms' orbitals, made orthogonal by Löwdin's method, and our own script averages over energy, so counts and shares are approximate.", "A shell's centre is the mean energy of the middle 80% of its filled states, over all its element's atoms, and its marks are the means around their 10% and 90% points. Its count includes its share of the bonds, so a formally empty shell has one too.", "Energies are from the Fermi level, and states are counted down to −12 eV, or −17 for Te 5s and Te 5p. A shell may have gaps between its marks, so its centre is a mean and needn't be a level. Weight in a distant band can pull a mark far out, and the centre too.", "Densities of states are of both spins, and are converged to about 5%, except beside narrow peaks and in dips. Those at the Fermi level are averaged over about 0.1 eV, so beside a steep edge they take in its tail.", "The rest of the states lies in shells that aren't named, such as most elements' outer s, or in no orbital, as between the atoms. Most metals' empty p shells aren't projected on, so their neighbours' counts and shares take in part of that weight.", "These states are calculated without spin–orbit coupling, which would split Te 5p.", "The remaining notes are on the crystal's structure and ground state.", "r²SCAN+rVV10 can give a metal moments that are too large, or that the real one lacks, and can choose the wrong order."], "structure": {"origin_choice": 2, "cell": {"a": 11.236}, "sites": [["Cu", "8a", 0.125, 0.125, 0.125], ["Mn", "16d", 0.5, 0.5, 0.5], ["Te", "32e", 0.2552, 0.2552, 0.2552]], "relaxed_in": "r²SCAN+rVV10", "starting_structure": "a calculated one, made by putting other elements into a structure from the Materials Project or the Crystallography Open Database and relaxing it with the learned potential PET-OMat"}, "values": {"filled_shells": {"Cu 3d": {"electrons_per_atom": 9.8, "centre_eV": -2.79, "lower_mark_eV": -3.9, "upper_mark_eV": -1.6}, "Mn 3d": {"electrons_per_atom": 5.5, "centre_eV": -3.51, "lower_mark_eV": -4.6, "upper_mark_eV": -1.7}, "Te 5s": {"electrons_per_atom": 1.9, "centre_eV": -11.47, "lower_mark_eV": -12.3, "upper_mark_eV": -8.5}, "Te 5p": {"electrons_per_atom": 4.6, "centre_eV": -3.07, "lower_mark_eV": -5.2, "upper_mark_eV": -0.9}}, "states_at_the_fermi_level_per_eV_per_atom": 0.39, "mean_states_per_eV_per_atom_in_ranges_from_the_fermi_level": {"−1.5 to 0 eV": 0.51, "−0.3 to 0 eV": 0.43, "0 to 0.3 eV": 0.39, "0 to 1.5 eV": 0.47}, "shares_at_the_fermi_level_percent": {"Te 5p": 71, "Mn 3d": 16, "Cu 3d": 7, "Te 5s": 2, "the rest": 5}, "states_at_the_fermi_level_per_eV_per_atom_of_its_element": {"Cu 3d": 0.18, "Mn 3d": 0.22, "Te 5s": 0.013, "Te 5p": 0.49}}, "ground_state": {"method": "r²SCAN+rVV10", "program": "our DFT code", "energy_above_hull_meV_per_atom": 0, "magnetic_order": "ferromagnetic"}, "notes_on_the_results": {"notes": ["Within 1.5 eV of the Fermi level the density of states, per eV and atom and averaged over about 0.1 eV, is highest (0.92) at the lower end of that range. Within 1.5 eV of the Fermi level it is lowest (0.33) at −0.95 eV."]}, "run_times": {"this_property": ["Our DFT code, r²SCAN+rVV10 single point with density of states (14 atoms, 6×6×6 k-mesh, 10×10×10 k-mesh for the density of states, spin-polarised): 50 s on 16 vCPUs (AMD EPYC)."]}}